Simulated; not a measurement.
{"formula": "SrRhAsO6", "space_group": "P312", "property": "dielectric response", "method": {"name": "r²SCAN finite displacements for the vibrations and the Born charges, by forces and Berry phases, and HSE06 perturbation theory for the electronic permittivity, at 0 K, in its magnetic order", "program": "dft", "known_error": "In our tests of this method on magnetic insulators in which HSE06 gave a value, most of them with a U, the electronic permittivity was typically 5% from the measured one (12 crystals, whose mean errors reached 10%), and the static one typically 7% (15, many measured at room temperature, whose mean errors reached 21%), but no tested crystal had a moment on a 4d or 5d metal."}, "notes": ["Perturbation theory here doesn't take r²SCAN with spin, so the electronic permittivity is HSE06's, on the same structure.", "The remaining notes are on the crystal's structure and ground state.", "r²SCAN can choose the wrong magnetic order, or give one to a crystal that really has none."], "caution": "Some of these results are doubtful; see the notes after them.", "values": {"static_permittivity": null, "electronic_permittivity": null, "ionic_permittivity": null, "refractive_index": null, "principal_refractive_indices": null, "birefringence": null, "reflectance_below_the_gap": null, "electronic_polarisability_Å3_per_formula_unit": null, "static_permittivity_tensor": null, "electronic_permittivity_tensor": null, "born_charges_e": null, "infrared_active_frequencies_cm-1": null, "permittivity_that_each_adds": null, "other_optical_frequencies_cm-1": null, "highest_polar_longitudinal_frequency_cm-1": null}, "structure": {"cell": {"a": 5.034, "c": 5.398}, "sites": [["Sr", "1a", 0, 0, 0], ["Rh", "1d", "1/3", "2/3", 0.5], ["As", "1f", "2/3", "1/3", 0.5], ["O", "6l", 0.3897, 0.0164, 0.3043]], "relaxed_in": "r²SCAN", "starting_structure": "a calculated one from the Alexandria database"}, "ground_state": {"method": "r²SCAN", "program": "dft", "energy_above_hull_meV_per_atom": 89, "magnetic_order": "antiferromagnetic"}, "notes_on_the_results": {"notes": ["The numbers that follow are only as calculated, and are too unsure to count as results. In r²SCAN the least direct gap is only 0.26 eV, under our limit of 0.3 eV, below which the response to a field may not be converged.", "Electronic permittivity ε∞, with the ions held: 6.07 in the plane of a and b and 3.29 along c, with a mean of 5.14. Well below the gap and above the vibrations, the mean gives a refractive index of 2.268, and the birefringence is 0.651, with the lower index for a field along c.", "Born charges in e, as means over directions: Sr +2.91 (principal values +2.53, +2.53 and +3.69), Rh +3.52 (principal values +2.08, +4.23 and +4.23), As +4.44 (principal values +1.10, +6.11 and +6.11), O −1.81 (principal values −3.62, −1.32 and −0.49).", "Static permittivity, with the ions free and the cell held: 15.8 in the plane of a and b and 7.10 along c, with a mean of 12.9. Of the 7.78 that the ions add to the mean permittivity, 2.38 comes from the vibration at 436 cm⁻¹ (kinetic energy 94% O), 1.81 from that at 123 cm⁻¹ (75% Sr) and 1.14 from that at 328 cm⁻¹ (58% O and 41% As). The polar vibrations' mean frequency, weighted by what each adds and taken over inverse squares, is 201 cm⁻¹.", "Optical vibrations at Γ, without the longitudinal shift, in cm⁻¹: 123* (×2), 148*, 201*, 235* (×2), 263*, 291, 328* (×2), 352* (×2), 436* (×2), 515* (×2), 559* (×2), 563*, 649, 667*, 685* (×2), 701. Those marked * are infrared-active. The lowest optical vibration's kinetic energy is 75% Sr, and the highest one's 100% O. With the field that a long polar wave brings, the highest frequency in any direction is 718 cm⁻¹, and that vibration's kinetic energy is 76% O and 17% Rh.", "For comparison, the crystal was relaxed again and calculated wholly in PBEsol, with a U of 3.5 eV on Rh. Its volume there is 0.7% smaller. Its gap on the k-mesh is then 0.43 eV. That gives a mean electronic permittivity of 9.02 and a static one of 17.7, with the lowest vibration at 120 cm⁻¹. That relaxation, and any run in PBEsol with phonons or Berry phases, count in this record's times, but not in its values.", "The remaining notes are on the crystal's structure and ground state.", "Without a U, the gap in r²SCAN of a compound with moments on an open d shell can be several times too narrow.", "The ground state leaves out spin–orbit coupling, which is strong on Rh, and can change or remove the moments, and with them the order and any gap."]}, "run_times": {"this_property": ["r²SCAN finite-difference Γ-point phonons with their ground state (18 atoms, 256 k-points, spin-polarised): 3.0 min on 16 vCPUs (AMD EPYC).", "r²SCAN single point with Berry-phase polarisation, 10 runs (18 atoms, 256 k-points, spin-polarised): 5 to 78 s each on 16 vCPUs, summing to 7.9 min.", "HSE06 single point (18 atoms, 48 k-points, spin-polarised): 22 s on 16 vCPUs (AMD EPYC).", "HSE06 DFPT permittivity and Born charges with their ground state (18 atoms, 48 k-points, further k-points of its own for the field's response, spin-polarised): 10 min on 32 vCPUs (Intel Xeon).", "PBEsol+U single point, 9 runs (18 atoms, spin-polarised): from 8 s (32 k-points, light settings) to 36 s (256 k-points) on 4 vCPUs (Intel Xeon), summing to 2.8 min.", "PBEsol+U search for the lowest filling of the orbitals, 2 runs (18 atoms, 12 k-points, spin-polarised, light settings): 10 to 12 s each on 4 vCPUs (Intel Xeon).", "PBEsol+U relaxation (18 atoms, 108 k-points, spin-polarised, 6 steps): 23 s on 16 vCPUs (Intel Xeon).", "PBEsol+U single point with band energies, 3 runs (18 atoms, 256 k-points, spin-polarised): from 7 s (bands at 14 k-points) to 46 s (bands at 63 k-points) on 16 vCPUs, summing to 86 s.", "PBEsol+U DFPT Γ-point phonons, permittivity and Born charges with their ground state (18 atoms, 256 k-points, further k-points of its own for the field's response, spin-polarised): 1.8 min on 16 vCPUs (AMD EPYC).", "Together these used 9.6 vCPU-hours."]}}